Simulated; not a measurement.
{"formula": "In2BiTe", "space_group": "Cmcm", "property": "plasma frequency and Fermi velocity", "method": {"name": "r²SCAN+rVV10", "program": "The DFT code and BoltzTraP2 26.3.1", "known_error": "In our tests on 28 metals, its plasma frequencies missed the measured ones by 13% in the median and were mostly too high, most of all in the magnets Fe and FeSn, at 1.7 and 2.6 times the measured."}, "notes": ["BoltzTraP2 interpolated the bands from 1026 irreducible k-points. The sums over the Fermi surface are at 300 K, without spin–orbit coupling. The plasma frequency is Drude's, unscreened. All electrons are taken to have one mean free path λ, which isn't calculated. Correlations that make electrons heavier are left out."], "structure": {"cell": {"a": 4.617, "b": 18.112, "c": 6.227}, "sites": [["In", "4c", 0, 0.0868, 0.25], ["In", "4c", 0, 0.3159, 0.25], ["Bi", "4c", 0, 0.6897, 0.25], ["Te", "4c", 0, 0.9275, 0.25]], "relaxed_in": "r²SCAN+rVV10", "starting_structure": "a calculated one from the Alexandria database"}, "values": {"plasma_frequency_eV": 3.75, "rms_fermi_velocity_1e5_m_per_s": 8.19, "resistivity_times_mean_free_path_1e-16_ohm_m2": 30.6, "lowest_plasma_frequency_eV": 2.56, "highest_plasma_frequency_eV": 5.1, "resistivity_times_mean_free_path_along_best_axis_1e-16_ohm_m2": 19.0, "resistivity_times_mean_free_path_along_worst_axis_1e-16_ohm_m2": 57.8}, "ground_state": {"method": "r²SCAN+rVV10", "program": "dft", "energy_above_hull_meV_per_atom": 76, "magnetic_order": "none"}, "notes_on_the_results": {"notes": ["The plasma frequency is 5.10 eV along c, 3.11 along a and 2.56 along b, with a root mean square of 3.75. On their own k-mesh, these sums have 0.26 states per eV and atom at the Fermi level.", "The resistivity times λ is 19.0 × 10⁻¹⁶ Ω m² along c, 35.4 along a and 57.8 along b, with a harmonic mean of 30.6.", "The remaining notes are on the crystal's structure and ground state.", "The crystal's relaxation began in space group Pnma with 16 atoms in the primitive cell, and ended within 0.03 Å of the higher symmetry of space group Cmcm."]}, "run_times": {"this_property": ["r²SCAN+rVV10 single point with band energies, 7 runs (8 atoms, 200 k-points): from 9 s (bands at 156 k-points) to 29 s (bands at 1,026 k-points) on 16 vCPUs, summing to 1.9 min.", "BoltzTraP2, band interpolation and Boltzmann transport, 4 runs (8 atoms, 3 bands): from 4 s (62 irreducible k-points) to 12 s (1,026 irreducible k-points) on 4 vCPUs (AMD EPYC), summing to 27 s.", "Together these used 31 vCPU-minutes."]}}